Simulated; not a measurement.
{"material": "amorphous Si₀.₇Nd₀.₃O₁.₈₅ on 4H-SiC", "family": "amorphous insulators on GaN and silicon carbide", "design": {"channel": "4H-SiC", "host": "Si", "guest": "Nd", "share": 0.3, "nitrogen": 0}, "what": "one periodic stack of amorphous Si₀.₇Nd₀.₃O₁.₈₅ and 4H-SiC(0001), with two interfaces", "formula": "Nd10C120H24O75Si144", "method": "Quenched from the melt with the learned potential PET-MAD, and partly relaxed in r²SCAN (our DFT code) with the channel's inner planes held. The barriers use this stack's line-up, HSE06 edges for the channel, and dielectric-dependent PBE0 edges for the vibrating glass. The channel is two mirrored halves, whose backs are capped with hydrogen and face each other across a gap.", "check_against_measurements": {"summary": "Barriers for holes were compared with 18 photoemission values from three groups, mostly of simple oxides on GaN. A change of insulator within one group's values was 0.63 eV off, against 1.03 eV for predicting no change, but among the metal oxides alone it was hardly better than predicting no change. Barriers for electrons failed the same check (1.6 eV off, no better than no change), and oxynitrides, the interface's own dipole and the other properties are unchecked.", "properties": {"barrier for holes": {"bar": "missed, with an error in a change of 0.63 eV, where 0.5 was allowed and predicting no change gives 1.03", "least_change_taken_as_resolved": "0.65 eV"}}, "failed": {"barrier for electrons": "an error in a change of 1.63 eV, against a bar of 0.50 and 1.60 for predicting no change"}}, "known_limit": "Against 12 measured cases on GaN and SiC, ten of this method's conduction edges were within about 0.8 eV, as often high as low. MgO's was about 3 eV too low, and that of an oxide of Al and Ti 1.5 eV too high. So a change in the barrier for electrons between insulators was no better than predicting none. Where our DFT code holds a lanthanide's 4f shell in the core, it uses pslibrary's PAW files with an added f projector. That projector was set by agreement with VASP, so a repeat in VASP isn't wholly independent.", "caveats": ["The learned potential treated Nd as La. DFT has Nd with its 4f shell in the core, so the edges leave out any 4f levels.", "By our own rule, a cell is partly crystallised if its cations' strongest Bragg peak is over half a perfect crystal's. Glassy ones have 0.15 to 0.4 of it, and some lie between.", "The hybrid's gaps of these glasses can miss those of real films by about 2 eV either way. Silica's is 9.9 eV against a measured 8.9 (Afanas'ev and Stesmans, 2000), and MgO's barriers on GaN are 2.3 eV for holes and 0.1 for electrons, against a measured 1.2 and 2.8 (Supardan and colleagues, 2019)."], "against_photoemission": "This very pair wasn't compared. In the check's SiO₂ on 4H-SiC, the insulator's conduction edge over the channel's valence edge is 0.13 eV above one group's measured value, and the barrier for holes is 0.88 eV above one group's measured value. This design may miss by another amount.", "quench_ps": 13.8, "partly_crystallised": false, "strongest_bragg_peak_of_the_cations": 0.233, "barriers_ev": {"electrons": 2.575, "holes": 2.081}, "r2scan_gap_at_one_k_point_ev": 2.257, "largest_force_left_ev_angstrom": 0.116, "structure_from_learned_potential": {"lattice_angstrom": [[9.228, 5.328, 0.0], [-9.228, 5.328, 0.0], [0.0, 0.0, 46.234]], "sites_fractional": [["Si", 0.9991, 0.501, 0.5951], ["Si", 0.1628, 0.8368, 0.5923], ["Si", 0.9924, 0.9974, 0.5922], ["Si", 0.1639, 0.3298, 0.5951], ["Si", 0.3302, 0.6708, 0.5917], ["Si", 0.3353, 0.1612, 0.5928], ["Si", 0.497, 0.5013, 0.5909], ["Si", 0.6644, 0.8333, 0.5887], ["Si", 0.5037, 0.9958, 0.5908], ["Si", 0.665, 0.3396, 0.5915], ["Si", 0.829, 0.6692, 0.5907], ["Si", 0.8301, 0.1697, 0.5946], ["C", 0.1613, 0.6677, 0.5798], ["C", 0.3342, 0.9964, 0.5787], ["C", 0.1658, 0.163, 0.581], ["C", 0.3287, 0.5, 0.5804], ["C", 0.4979, 0.8303, 0.5768], ["C", 0.4957, 0.3324, 0.5788], ["C", 0.6641, 0.6655, 0.5769], ["C", 0.8314, 0.0042, 0.5783], ["C", 0.6646, 0.1707, 0.5796], ["C", 0.8342, 0.5035, 0.5797], ["C", 0.9957, 0.8332, 0.5786], ["C", 0.9997, 0.3348, 0.5808], ["Si", 0.1652, 0.6665, 0.5385], ["Si", 0.3336, 0.9993, 0.538], ["Si", 0.1663, 0.1661, 0.5389], ["Si", 0.3319, 0.4997, 0.5386], ["Si", 0.4993, 0.8327, 0.537], ["Si", 0.4989, 0.3325, 0.5379], ["Si", 0.6664, 0.6662, 0.5369], ["Si", 0.8336, 0.0018, 0.5379], ["Si", 0.6665, 0.1677, 0.5383], ["Si", 0.8341, 0.5008, 0.5382], ["Si", 0.999, 0.833, 0.5377], ["Si", 0.0002, 0.3338, 0.5392], ["C", 0.1667, 0.5, 0.5248], ["C", 0.3333, 0.8333, 0.5248], ["C", 0.1667, 1.0, 0.5248], ["C", 0.3333, 0.3333, 0.5248], ["C", 0.5, 0.6667, 0.5248], ["C", 0.5, 0.1667, 0.5248], ["C", 0.6667, 0.5, 0.5248], ["C", 0.8333, 0.8333, 0.5248], ["C", 0.6667, 1.0, 0.5248], ["C", 0.8333, 0.3333, 0.5248], ["C", 0.0, 0.6667, 0.5248], ["C", 0.0, 0.1667, 0.5248], ["Si", 0.1667, 0.5, 0.4838], ["Si", 0.3333, 0.8333, 0.4838], ["Si", 0.1667, 1.0, 0.4838], ["Si", 0.3333, 0.3333, 0.4838], ["Si", 0.5, 0.6667, 0.4838], ["Si", 0.5, 0.1667, 0.4838], ["Si", 0.6667, 0.5, 0.4838], ["Si", 0.8333, 0.8333, 0.4838], ["Si", 0.6667, 1.0, 0.4838], ["Si", 0.8333, 0.3333, 0.4838], ["Si", 0.0, 0.6667, 0.4838], ["Si", 0.0, 0.1667, 0.4838], ["C", 0.1667, 0.6667, 0.4702], ["C", 0.3333, 0.0, 0.4702], ["C", 0.1667, 0.1667, 0.4702], ["C", 0.3333, 0.5, 0.4702], ["C", 0.5, 0.8333, 0.4702], ["C", 0.5, 0.3333, 0.4702], ["C", 0.6667, 0.6667, 0.4702], ["C", 0.8333, 0.0, 0.4702], ["C", 0.6667, 0.1667, 0.4702], ["C", 0.8333, 0.5, 0.4702], ["C", 0.0, 0.8333, 0.4702], ["C", 0.0, 0.3333, 0.4702], ["Si", 0.1667, 0.6667, 0.4293], ["Si", 0.3333, 0.0, 0.4293], ["Si", 0.1667, 0.1667, 0.4293], ["Si", 0.3333, 0.5, 0.4293], ["Si", 0.5, 0.8333, 0.4293], ["Si", 0.5, 0.3333, 0.4293], ["Si", 0.6667, 0.6667, 0.4293], ["Si", 0.8333, 0.0, 0.4293], ["Si", 0.6667, 0.1667, 0.4293], ["Si", 0.8333, 0.5, 0.4293], ["Si", 0.0, 0.8333, 0.4293], ["Si", 0.0, 0.3333, 0.4293], ["C", 1.0, 0.5, 0.4159], ["C", 0.1667, 0.8333, 0.4159], ["C", 0.0, 0.0, 0.4159], ["C", 0.1667, 0.3333, 0.4159], ["C", 0.3333, 0.6667, 0.4159], ["C", 0.3333, 0.1667, 0.4159], ["C", 0.5, 0.5, 0.4159], ["C", 0.6667, 0.8333, 0.4159], ["C", 0.5, 1.0, 0.4159], ["C", 0.6667, 0.3333, 0.4159], ["C", 0.8333, 0.6667, 0.4159], ["C", 0.8333, 0.1667, 0.4159], ["Si", 1.0, 0.5, 0.3749], ["Si", 0.1667, 0.8333, 0.3749], ["Si", 0.0, 0.0, 0.3749], ["Si", 0.1667, 0.3333, 0.3749], ["Si", 0.3333, 0.6667, 0.3749], ["Si", 0.3333, 0.1667, 0.3749], ["Si", 0.5, 0.5, 0.3749], ["Si", 0.6667, 0.8333, 0.3749], ["Si", 0.5, 1.0, 0.3749], ["Si", 0.6667, 0.3333, 0.3749], ["Si", 0.8333, 0.6667, 0.3749], ["Si", 0.8333, 0.1667, 0.3749], ["C", 0.1667, 0.6667, 0.3613], ["C", 0.3333, 0.0, 0.3613], ["C", 0.1667, 0.1667, 0.3613], ["C", 0.3333, 0.5, 0.3613], ["C", 0.5, 0.8333, 0.3613], ["C", 0.5, 0.3333, 0.3613], ["C", 0.6667, 0.6667, 0.3613], ["C", 0.8333, 0.0, 0.3613], ["C", 0.6667, 0.1667, 0.3613], ["C", 0.8333, 0.5, 0.3613], ["C", 0.0, 0.8333, 0.3613], ["C", 0.0, 0.3333, 0.3613], ["H", 0.1667, 0.6667, 0.3381], ["H", 0.3333, 0.0, 0.3381], ["H", 0.1667, 0.1667, 0.3381], ["H", 0.3333, 0.5, 0.3381], ["H", 0.5, 0.8333, 0.3381], ["H", 0.5, 0.3333, 0.3381], ["H", 0.6667, 0.6667, 0.3381], ["H", 0.8333, 0.0, 0.3381], ["H", 0.6667, 0.1667, 0.3381], ["H", 0.8333, 0.5, 0.3381], ["H", 0.0, 0.8333, 0.3381], ["H", 0.0, 0.3333, 0.3381], ["Si", 0.998, 0.5012, 0.001], ["Si", 0.1653, 0.8346, 0.0015], ["Si", 0.0012, 0.0034, 0.0004], ["Si", 0.1655, 0.3301, 0.9993], ["Si", 0.3286, 0.6679, 0.9994], ["Si", 0.33, 0.1681, 0.0001], ["Si", 0.5013, 0.5013, 0.9993], ["Si", 0.6658, 0.8364, 0.9997], ["Si", 0.5004, 0.0011, 0.9996], ["Si", 0.6661, 0.3356, 0.0002], ["Si", 0.8317, 0.6673, 0.0004], ["Si", 0.8306, 0.1656, 0.9995], ["C", 0.1647, 0.6668, 0.0149], ["C", 0.334, 0.002, 0.0128], ["C", 0.166, 0.1676, 0.0151], ["C", 0.3327, 0.5012, 0.0115], ["C", 0.497, 0.8326, 0.0132], ["C", 0.4987, 0.3341, 0.0134], ["C", 0.6655, 0.6692, 0.0133], ["C", 0.8329, 0.0012, 0.0136], ["C", 0.666, 0.1687, 0.0133], ["C", 0.8324, 0.5009, 0.0141], ["C", 0.9979, 0.8342, 0.0133], ["C", 0.9987, 0.3331, 0.0123], ["Si", 0.1665, 0.6666, 0.055], ["Si", 0.3339, 0.0006, 0.0543], ["Si", 0.1666, 0.167, 0.055], ["Si", 0.3334, 0.5002, 0.0538], ["Si", 0.4992, 0.8329, 0.0543], ["Si", 0.4996, 0.3334, 0.0544], ["Si", 0.6663, 0.6673, 0.0543], ["Si", 0.8333, 0.0003, 0.0544], ["Si", 0.6665, 0.1671, 0.0543], ["Si", 0.8332, 0.5001, 0.0548], ["Si", 0.9993, 0.8334, 0.0545], ["Si", 0.9996, 0.3328, 0.0541], ["C", 0.1667, 0.5, 0.068], ["C", 0.3333, 0.8333, 0.068], ["C", 0.1667, 1.0, 0.068], ["C", 0.3333, 0.3333, 0.068], ["C", 0.5, 0.6667, 0.068], ["C", 0.5, 0.1667, 0.068], ["C", 0.6667, 0.5, 0.068], ["C", 0.8333, 0.8333, 0.068], ["C", 0.6667, 1.0, 0.068], ["C", 0.8333, 0.3333, 0.068], ["C", 0.0, 0.6667, 0.068], ["C", 0.0, 0.1667, 0.068], ["Si", 0.1667, 0.5, 0.1089], ["Si", 0.3333, 0.8333, 0.1089], ["Si", 0.1667, 1.0, 0.1089], ["Si", 0.3333, 0.3333, 0.1089], ["Si", 0.5, 0.6667, 0.1089], ["Si", 0.5, 0.1667, 0.1089], ["Si", 0.6667, 0.5, 0.1089], ["Si", 0.8333, 0.8333, 0.1089], ["Si", 0.6667, 1.0, 0.1089], ["Si", 0.8333, 0.3333, 0.1089], ["Si", 0.0, 0.6667, 0.1089], ["Si", 0.0, 0.1667, 0.1089], ["C", 0.1667, 0.6667, 0.1226], ["C", 0.3333, 0.0, 0.1226], ["C", 0.1667, 0.1667, 0.1226], ["C", 0.3333, 0.5, 0.1226], ["C", 0.5, 0.8333, 0.1226], ["C", 0.5, 0.3333, 0.1226], ["C", 0.6667, 0.6667, 0.1226], ["C", 0.8333, 0.0, 0.1226], ["C", 0.6667, 0.1667, 0.1226], ["C", 0.8333, 0.5, 0.1226], ["C", 0.0, 0.8333, 0.1226], ["C", 0.0, 0.3333, 0.1226], ["Si", 0.1667, 0.6667, 0.1634], ["Si", 0.3333, 0.0, 0.1634], ["Si", 0.1667, 0.1667, 0.1634], ["Si", 0.3333, 0.5, 0.1634], ["Si", 0.5, 0.8333, 0.1634], ["Si", 0.5, 0.3333, 0.1634], ["Si", 0.6667, 0.6667, 0.1634], ["Si", 0.8333, 0.0, 0.1634], ["Si", 0.6667, 0.1667, 0.1634], ["Si", 0.8333, 0.5, 0.1634], ["Si", 0.0, 0.8333, 0.1634], ["Si", 0.0, 0.3333, 0.1634], ["C", 1.0, 0.5, 0.1769], ["C", 0.1667, 0.8333, 0.1769], ["C", 0.0, 0.0, 0.1769], ["C", 0.1667, 0.3333, 0.1769], ["C", 0.3333, 0.6667, 0.1769], ["C", 0.3333, 0.1667, 0.1769], ["C", 0.5, 0.5, 0.1769], ["C", 0.6667, 0.8333, 0.1769], ["C", 0.5, 1.0, 0.1769], ["C", 0.6667, 0.3333, 0.1769], ["C", 0.8333, 0.6667, 0.1769], ["C", 0.8333, 0.1667, 0.1769], ["Si", 1.0, 0.5, 0.2178], ["Si", 0.1667, 0.8333, 0.2178], ["Si", 0.0, 0.0, 0.2178], ["Si", 0.1667, 0.3333, 0.2178], ["Si", 0.3333, 0.6667, 0.2178], ["Si", 0.3333, 0.1667, 0.2178], ["Si", 0.5, 0.5, 0.2178], ["Si", 0.6667, 0.8333, 0.2178], ["Si", 0.5, 1.0, 0.2178], ["Si", 0.6667, 0.3333, 0.2178], ["Si", 0.8333, 0.6667, 0.2178], ["Si", 0.8333, 0.1667, 0.2178], ["C", 0.1667, 0.6667, 0.2315], ["C", 0.3333, 0.0, 0.2315], ["C", 0.1667, 0.1667, 0.2315], ["C", 0.3333, 0.5, 0.2315], ["C", 0.5, 0.8333, 0.2315], ["C", 0.5, 0.3333, 0.2315], ["C", 0.6667, 0.6667, 0.2315], ["C", 0.8333, 0.0, 0.2315], ["C", 0.6667, 0.1667, 0.2315], ["C", 0.8333, 0.5, 0.2315], ["C", 0.0, 0.8333, 0.2315], ["C", 0.0, 0.3333, 0.2315], ["H", 0.1667, 0.6667, 0.2546], ["H", 0.3333, 0.0, 0.2546], ["H", 0.1667, 0.1667, 0.2546], ["H", 0.3333, 0.5, 0.2546], ["H", 0.5, 0.8333, 0.2546], ["H", 0.5, 0.3333, 0.2546], ["H", 0.6667, 0.6667, 0.2546], ["H", 0.8333, 0.0, 0.2546], ["H", 0.6667, 0.1667, 0.2546], ["H", 0.8333, 0.5, 0.2546], ["H", 0.0, 0.8333, 0.2546], ["H", 0.0, 0.3333, 0.2546], ["O", 0.9216, 0.2031, 0.8075], ["O", 0.4506, 0.1018, 0.7145], ["O", 0.2983, 0.6684, 0.9637], ["O", 0.7775, 0.9252, 0.7983], ["O", 0.3495, 0.6577, 0.789], ["O", 0.4804, 0.4852, 0.7891], ["O", 0.1616, 0.8177, 0.9663], ["Si", 0.8357, 0.8417, 0.7047], ["Nd", 0.8352, 0.4255, 0.9008], ["O", 0.6708, 0.3761, 0.6272], ["Si", 0.8374, 0.0402, 0.8246], ["Si", 0.431, 0.587, 0.7715], ["Si", 0.4329, 0.3303, 0.8046], ["O", 0.0213, 0.0206, 0.9653], ["O", 0.8128, 0.6477, 0.965], ["O", 0.1283, 0.3037, 0.8621], ["O", 0.3535, 0.3233, 0.8356], ["O", 0.0424, 0.206, 0.6825], ["O", 0.6723, 0.0743, 0.7046], ["O", 0.9946, 0.509, 0.6304], ["O", 0.0464, 0.6391, 0.6822], ["Si", 0.6507, 0.506, 0.6428], ["O", 0.3371, 0.5211, 0.7423], ["Si", 0.5494, 0.0358, 0.7301], ["O", 0.1576, 0.1534, 0.9169], ["O", 0.0797, 0.2021, 0.7633], ["O", 0.927, 0.0083, 0.8475], ["Si", 0.1963, 0.7932, 0.8938], ["Si", 0.8087, 0.8416, 0.6411], ["O", 0.3516, 0.5674, 0.8467], ["Si", 0.277, 0.0312, 0.7102], ["O", 0.8819, 0.9661, 0.7286], ["O", 0.5859, 0.7282, 0.7645], ["O", 0.8087, 0.1471, 0.964], ["O", 0.6415, 0.1193, 0.7586], ["O", 0.1637, 0.3157, 0.6297], ["O", 0.0608, 0.7604, 0.8721], ["Si", 0.152, 0.6712, 0.9537], ["O", 0.67, 0.8256, 0.6238], ["Nd", 0.9187, 0.204, 0.7209], ["Nd", 0.1456, 0.0907, 0.8702], ["O", 0.3523, 0.1393, 0.628], ["O", 0.9601, 0.9647, 0.6274], ["O", 0.9676, 0.6625, 0.7383], ["O", 0.2953, 0.7279, 0.8811], ["O", 0.6616, 0.0065, 0.9162], ["O", 1.0, 0.7488, 0.8139], ["O", 0.3094, 0.167, 0.965], ["Si", 0.0157, 0.4933, 0.6657], ["O", 0.0781, 0.965, 0.7804], ["O", 0.4325, 0.8477, 0.8364], ["Si", 0.0315, 0.7348, 0.7076], ["O", 0.5254, 0.5023, 0.9638], ["O", 0.8773, 0.3581, 0.6805], ["O", 0.3336, 0.3807, 0.6766], ["Si", 0.2493, 0.3968, 0.8396], ["O", 0.2106, 0.1032, 0.7314], ["Nd", 0.8118, 0.7662, 0.7689], ["Si", 0.0182, 0.666, 0.8422], ["O", 0.5241, 0.9739, 0.6255], ["O", 0.8775, 0.5157, 0.8502], ["O", 0.3567, 0.9238, 0.6629], ["O", 0.2553, 0.862, 0.7847], ["Si", 0.6702, 0.5047, 0.9511], ["O", 0.6867, 0.2564, 0.8724], ["O", 0.522, 0.0021, 0.9644], ["Si", 0.3098, 0.6928, 0.847], ["O", 0.5173, 0.508, 0.626], ["O", 0.2006, 0.8573, 0.7159], ["O", 0.1479, 0.634, 0.8333], ["O", 0.9683, 0.8254, 0.6918], ["O", 0.1598, 0.4822, 0.6707], ["Si", 0.6653, 0.0014, 0.9503], ["O", 0.3304, 0.6979, 0.6264], ["O", 0.3195, 0.2094, 0.7823], ["O", 0.011, 0.5208, 0.9651], ["Nd", 0.5383, 0.9078, 0.7898], ["O", 0.1141, 0.6736, 0.9198], ["Si", 0.4262, 0.8311, 0.6485], ["O", 0.7005, 0.0586, 0.8355], ["Nd", 0.6616, 0.1831, 0.663], ["O", 0.8157, 0.1736, 0.6288], ["O", 0.6721, 0.3598, 0.9646], ["O", 0.6477, 0.5041, 0.676], ["Nd", 0.5332, 0.0099, 0.878], ["O", 0.4902, 0.7804, 0.673], ["Si", 0.1639, 0.162, 0.9506], ["Si", 0.0541, 0.3071, 0.786], ["O", 0.0115, 0.4011, 0.7657], ["O", 0.1924, 0.3893, 0.8063], ["Nd", 0.4828, 0.5897, 0.6988], ["O", 0.7205, 0.6952, 0.7204], ["O", 0.7744, 0.8614, 0.6734], ["O", 0.2313, 0.0551, 0.6776], ["O", 0.2259, 0.9999, 0.8314], ["Nd", 0.1981, 0.6688, 0.7539], ["Si", 0.1747, 0.121, 0.7642], ["Si", 0.1561, 0.9025, 0.8039], ["O", 0.1636, 0.3065, 0.9643], ["Nd", 0.7587, 0.3016, 0.8232], ["O", 0.1551, 0.8644, 0.6272], ["Si", 0.1758, 0.3356, 0.6657], ["Si", 0.266, 0.9944, 0.6489], ["O", 0.5694, 0.3113, 0.809], ["O", 0.8006, 0.675, 0.6292], ["O", 0.6662, 0.8591, 0.9644], ["O", 0.691, 0.4997, 0.9172], ["O", 0.2955, 0.9623, 0.8971], ["O", 0.4446, 0.8682, 0.7387]]}, "structure_after_r2scan": {"lattice_angstrom": [[9.228, 5.328, 0.0], [-9.228, 5.328, 0.0], [0.0, 0.0, 46.234]], "sites_fractional": [["Si", 0.0021, 0.5009, 0.5957], ["Si", 0.1658, 0.8369, 0.5927], ["Si", 0.9955, 0.9969, 0.5923], ["Si", 0.1674, 0.3295, 0.5958], ["Si", 0.3333, 0.6704, 0.5921], ["Si", 0.3378, 0.1608, 0.5931], ["Si", 0.5004, 0.5005, 0.5914], ["Si", 0.6675, 0.8328, 0.5894], ["Si", 0.5068, 0.9956, 0.5914], ["Si", 0.667, 0.3368, 0.5918], ["Si", 0.8318, 0.6677, 0.5905], ["Si", 0.8344, 0.1689, 0.5945], ["C", 0.1641, 0.6675, 0.5802], ["C", 0.3369, 0.9963, 0.5788], ["C", 0.1681, 0.163, 0.5811], ["C", 0.3319, 0.4997, 0.5807], ["C", 0.5009, 0.8302, 0.5772], ["C", 0.4984, 0.3317, 0.579], ["C", 0.6665, 0.6652, 0.5771], ["C", 0.834, 0.0031, 0.5784], ["C", 0.6676, 0.1696, 0.5797], ["C", 0.8361, 0.5018, 0.5799], ["C", 0.9985, 0.8325, 0.5787], ["C", 0.0032, 0.3351, 0.5811], ["Si", 0.1656, 0.6664, 0.5388], ["Si", 0.3341, 0.999, 0.5382], ["Si", 0.1666, 0.166, 0.5391], ["Si", 0.3325, 0.4997, 0.5389], ["Si", 0.4998, 0.8326, 0.5373], ["Si", 0.4992, 0.3323, 0.5381], ["Si", 0.6665, 0.6662, 0.5372], ["Si", 0.834, 0.0015, 0.538], ["Si", 0.6668, 0.1674, 0.5385], ["Si", 0.8345, 0.5004, 0.5384], ["Si", 0.9995, 0.8329, 0.5379], ["Si", 0.0009, 0.3339, 0.5395], ["C", 0.1667, 0.5, 0.5248], ["C", 0.3333, 0.8333, 0.5248], ["C", 0.1667, 1.0, 0.5248], ["C", 0.3333, 0.3333, 0.5248], ["C", 0.5, 0.6667, 0.5248], ["C", 0.5, 0.1667, 0.5248], ["C", 0.6667, 0.5, 0.5248], ["C", 0.8333, 0.8333, 0.5248], ["C", 0.6667, 1.0, 0.5248], ["C", 0.8333, 0.3333, 0.5248], ["C", 0.0, 0.6667, 0.5248], ["C", 0.0, 0.1667, 0.5248], ["Si", 0.1667, 0.5, 0.4838], ["Si", 0.3333, 0.8333, 0.4838], ["Si", 0.1667, 1.0, 0.4838], ["Si", 0.3333, 0.3333, 0.4838], ["Si", 0.5, 0.6667, 0.4838], ["Si", 0.5, 0.1667, 0.4838], ["Si", 0.6667, 0.5, 0.4838], ["Si", 0.8333, 0.8333, 0.4838], ["Si", 0.6667, 1.0, 0.4838], ["Si", 0.8333, 0.3333, 0.4838], ["Si", 0.0, 0.6667, 0.4838], ["Si", 0.0, 0.1667, 0.4838], ["C", 0.1667, 0.6667, 0.4702], ["C", 0.3333, 0.0, 0.4702], ["C", 0.1667, 0.1667, 0.4702], ["C", 0.3333, 0.5, 0.4702], ["C", 0.5, 0.8333, 0.4702], ["C", 0.5, 0.3333, 0.4702], ["C", 0.6667, 0.6667, 0.4702], ["C", 0.8333, 0.0, 0.4702], ["C", 0.6667, 0.1667, 0.4702], ["C", 0.8333, 0.5, 0.4702], ["C", 0.0, 0.8333, 0.4702], ["C", 0.0, 0.3333, 0.4702], ["Si", 0.1667, 0.6667, 0.4293], ["Si", 0.3333, 0.0, 0.4293], ["Si", 0.1667, 0.1667, 0.4293], ["Si", 0.3333, 0.5, 0.4293], ["Si", 0.5, 0.8333, 0.4293], ["Si", 0.5, 0.3333, 0.4293], ["Si", 0.6667, 0.6667, 0.4293], ["Si", 0.8333, 0.0, 0.4293], ["Si", 0.6667, 0.1667, 0.4293], ["Si", 0.8333, 0.5, 0.4293], ["Si", 0.0, 0.8333, 0.4293], ["Si", 0.0, 0.3333, 0.4293], ["C", 1.0, 0.5, 0.4159], ["C", 0.1667, 0.8333, 0.4159], ["C", 0.0, 0.0, 0.4159], ["C", 0.1667, 0.3333, 0.4159], ["C", 0.3333, 0.6667, 0.4159], ["C", 0.3333, 0.1667, 0.4159], ["C", 0.5, 0.5, 0.4159], ["C", 0.6667, 0.8333, 0.4159], ["C", 0.5, 1.0, 0.4159], ["C", 0.6667, 0.3333, 0.4159], ["C", 0.8333, 0.6667, 0.4159], ["C", 0.8333, 0.1667, 0.4159], ["Si", 1.0, 0.5, 0.3749], ["Si", 0.1667, 0.8333, 0.3749], ["Si", 0.0, 0.0, 0.3749], ["Si", 0.1667, 0.3333, 0.3749], ["Si", 0.3333, 0.6667, 0.3749], ["Si", 0.3333, 0.1667, 0.3749], ["Si", 0.5, 0.5, 0.3749], ["Si", 0.6667, 0.8333, 0.3749], ["Si", 0.5, 1.0, 0.3749], ["Si", 0.6667, 0.3333, 0.3749], ["Si", 0.8333, 0.6667, 0.3749], ["Si", 0.8333, 0.1667, 0.3749], ["C", 0.1667, 0.6667, 0.3613], ["C", 0.3333, 0.0, 0.3613], ["C", 0.1667, 0.1667, 0.3613], ["C", 0.3333, 0.5, 0.3613], ["C", 0.5, 0.8333, 0.3613], ["C", 0.5, 0.3333, 0.3613], ["C", 0.6667, 0.6667, 0.3613], ["C", 0.8333, 0.0, 0.3613], ["C", 0.6667, 0.1667, 0.3613], ["C", 0.8333, 0.5, 0.3613], ["C", 0.0, 0.8333, 0.3613], ["C", 0.0, 0.3333, 0.3613], ["H", 0.1667, 0.6667, 0.3381], ["H", 0.3333, 0.0, 0.3381], ["H", 0.1667, 0.1667, 0.3381], ["H", 0.3333, 0.5, 0.3381], ["H", 0.5, 0.8333, 0.3381], ["H", 0.5, 0.3333, 0.3381], ["H", 0.6667, 0.6667, 0.3381], ["H", 0.8333, 0.0, 0.3381], ["H", 0.6667, 0.1667, 0.3381], ["H", 0.8333, 0.5, 0.3381], ["H", 0.0, 0.8333, 0.3381], ["H", 0.0, 0.3333, 0.3381], ["Si", 0.9988, 0.501, 0.0007], ["Si", 0.1656, 0.8338, 0.0014], ["Si", 0.0007, 0.002, 0.0009], ["Si", 0.1653, 0.3287, 0.9992], ["Si", 0.3302, 0.6674, 1.0], ["Si", 0.33, 0.1669, 0.0004], ["Si", 0.5016, 0.5002, 0.9993], ["Si", 0.6658, 0.8354, 0.9999], ["Si", 0.5006, 0.0001, 0.9998], ["Si", 0.6658, 0.3347, 0.0003], ["Si", 0.8314, 0.6661, 0.0004], ["Si", 0.83, 0.1641, 0.9995], ["C", 0.1652, 0.6663, 0.0149], ["C", 0.334, 0.0009, 0.0129], ["C", 0.1659, 0.1668, 0.0153], ["C", 0.3329, 0.4998, 0.0116], ["C", 0.4975, 0.832, 0.0136], ["C", 0.4984, 0.3329, 0.0136], ["C", 0.6656, 0.6685, 0.0133], ["C", 0.8329, 0.0002, 0.0138], ["C", 0.6659, 0.1682, 0.0134], ["C", 0.8331, 0.5002, 0.0141], ["C", 0.9981, 0.833, 0.0133], ["C", 0.9987, 0.3325, 0.012], ["Si", 0.1664, 0.6665, 0.0549], ["Si", 0.3339, 0.0003, 0.0542], ["Si", 0.1665, 0.1669, 0.0549], ["Si", 0.3335, 0.4998, 0.0537], ["Si", 0.4993, 0.8327, 0.0543], ["Si", 0.4994, 0.3331, 0.0543], ["Si", 0.6663, 0.6672, 0.0542], ["Si", 0.8333, 0.0001, 0.0544], ["Si", 0.6665, 0.1671, 0.0542], ["Si", 0.8335, 0.4999, 0.0546], ["Si", 0.9992, 0.833, 0.0544], ["Si", 0.9995, 0.3327, 0.0538], ["C", 0.1667, 0.5, 0.068], ["C", 0.3333, 0.8333, 0.068], ["C", 0.1667, 1.0, 0.068], ["C", 0.3333, 0.3333, 0.068], ["C", 0.5, 0.6667, 0.068], ["C", 0.5, 0.1667, 0.068], ["C", 0.6667, 0.5, 0.068], ["C", 0.8333, 0.8333, 0.068], ["C", 0.6667, 1.0, 0.068], ["C", 0.8333, 0.3333, 0.068], ["C", 0.0, 0.6667, 0.068], ["C", 0.0, 0.1667, 0.068], ["Si", 0.1667, 0.5, 0.1089], ["Si", 0.3333, 0.8333, 0.1089], ["Si", 0.1667, 1.0, 0.1089], ["Si", 0.3333, 0.3333, 0.1089], ["Si", 0.5, 0.6667, 0.1089], ["Si", 0.5, 0.1667, 0.1089], ["Si", 0.6667, 0.5, 0.1089], ["Si", 0.8333, 0.8333, 0.1089], ["Si", 0.6667, 1.0, 0.1089], ["Si", 0.8333, 0.3333, 0.1089], ["Si", 0.0, 0.6667, 0.1089], ["Si", 0.0, 0.1667, 0.1089], ["C", 0.1667, 0.6667, 0.1226], ["C", 0.3333, 0.0, 0.1226], ["C", 0.1667, 0.1667, 0.1226], ["C", 0.3333, 0.5, 0.1226], ["C", 0.5, 0.8333, 0.1226], ["C", 0.5, 0.3333, 0.1226], ["C", 0.6667, 0.6667, 0.1226], ["C", 0.8333, 0.0, 0.1226], ["C", 0.6667, 0.1667, 0.1226], ["C", 0.8333, 0.5, 0.1226], ["C", 0.0, 0.8333, 0.1226], ["C", 0.0, 0.3333, 0.1226], ["Si", 0.1667, 0.6667, 0.1634], ["Si", 0.3333, 0.0, 0.1634], ["Si", 0.1667, 0.1667, 0.1634], ["Si", 0.3333, 0.5, 0.1634], ["Si", 0.5, 0.8333, 0.1634], ["Si", 0.5, 0.3333, 0.1634], ["Si", 0.6667, 0.6667, 0.1634], ["Si", 0.8333, 0.0, 0.1634], ["Si", 0.6667, 0.1667, 0.1634], ["Si", 0.8333, 0.5, 0.1634], ["Si", 0.0, 0.8333, 0.1634], ["Si", 0.0, 0.3333, 0.1634], ["C", 1.0, 0.5, 0.1769], ["C", 0.1667, 0.8333, 0.1769], ["C", 0.0, 0.0, 0.1769], ["C", 0.1667, 0.3333, 0.1769], ["C", 0.3333, 0.6667, 0.1769], ["C", 0.3333, 0.1667, 0.1769], ["C", 0.5, 0.5, 0.1769], ["C", 0.6667, 0.8333, 0.1769], ["C", 0.5, 1.0, 0.1769], ["C", 0.6667, 0.3333, 0.1769], ["C", 0.8333, 0.6667, 0.1769], ["C", 0.8333, 0.1667, 0.1769], ["Si", 1.0, 0.5, 0.2178], ["Si", 0.1667, 0.8333, 0.2178], ["Si", 0.0, 0.0, 0.2178], ["Si", 0.1667, 0.3333, 0.2178], ["Si", 0.3333, 0.6667, 0.2178], ["Si", 0.3333, 0.1667, 0.2178], ["Si", 0.5, 0.5, 0.2178], ["Si", 0.6667, 0.8333, 0.2178], ["Si", 0.5, 1.0, 0.2178], ["Si", 0.6667, 0.3333, 0.2178], ["Si", 0.8333, 0.6667, 0.2178], ["Si", 0.8333, 0.1667, 0.2178], ["C", 0.1667, 0.6667, 0.2315], ["C", 0.3333, 0.0, 0.2315], ["C", 0.1667, 0.1667, 0.2315], ["C", 0.3333, 0.5, 0.2315], ["C", 0.5, 0.8333, 0.2315], ["C", 0.5, 0.3333, 0.2315], ["C", 0.6667, 0.6667, 0.2315], ["C", 0.8333, 0.0, 0.2315], ["C", 0.6667, 0.1667, 0.2315], ["C", 0.8333, 0.5, 0.2315], ["C", 0.0, 0.8333, 0.2315], ["C", 0.0, 0.3333, 0.2315], ["H", 0.1667, 0.6667, 0.2546], ["H", 0.3333, 0.0, 0.2546], ["H", 0.1667, 0.1667, 0.2546], ["H", 0.3333, 0.5, 0.2546], ["H", 0.5, 0.8333, 0.2546], ["H", 0.5, 0.3333, 0.2546], ["H", 0.6667, 0.6667, 0.2546], ["H", 0.8333, 0.0, 0.2546], ["H", 0.6667, 0.1667, 0.2546], ["H", 0.8333, 0.5, 0.2546], ["H", 0.0, 0.8333, 0.2546], ["H", 0.0, 0.3333, 0.2546], ["O", 0.9754, 0.233, 0.8102], ["O", 0.488, 0.1058, 0.7126], ["O", 0.3036, 0.6687, 0.9644], ["O", 0.8308, 0.953, 0.7979], ["O", 0.3959, 0.6687, 0.789], ["O", 0.5468, 0.51, 0.7781], ["O", 0.1631, 0.8158, 0.9661], ["Si", 0.8576, 0.8431, 0.7055], ["Nd", 0.8516, 0.4635, 0.8963], ["O", 0.6737, 0.3675, 0.6279], ["Si", 0.8789, 0.0626, 0.8247], ["Si", 0.4854, 0.6178, 0.7682], ["Si", 0.5093, 0.364, 0.7963], ["O", 0.0204, 0.0178, 0.9659], ["O", 0.8125, 0.6457, 0.9651], ["O", 0.2355, 0.2993, 0.8607], ["O", 0.473, 0.3904, 0.8291], ["O", 0.057, 0.2125, 0.6844], ["O", 0.7022, 0.0671, 0.7022], ["O", 0.9985, 0.5105, 0.6311], ["O", 0.0643, 0.643, 0.6837], ["Si", 0.6583, 0.5014, 0.6426], ["O", 0.3875, 0.5622, 0.7391], ["Si", 0.5869, 0.0386, 0.7285], ["O", 0.1556, 0.1406, 0.9173], ["O", 0.1185, 0.2138, 0.7637], ["O", 0.953, 0.0285, 0.8506], ["Si", 0.2316, 0.796, 0.8932], ["Si", 0.816, 0.8378, 0.641], ["O", 0.3989, 0.5783, 0.8473], ["Si", 0.3124, 0.0384, 0.7099], ["O", 0.9074, 0.971, 0.729], ["O", 0.6367, 0.7682, 0.7657], ["O", 0.8066, 0.1429, 0.9642], ["O", 0.6963, 0.1251, 0.7552], ["O", 0.1713, 0.315, 0.6304], ["O", 0.0961, 0.7642, 0.871], ["Si", 0.1599, 0.6724, 0.9535], ["O", 0.6772, 0.8252, 0.6246], ["Nd", 0.9353, 0.2022, 0.7242], ["Nd", 0.1625, 0.0731, 0.8721], ["O", 0.3575, 0.1396, 0.628], ["O", 0.9651, 0.9638, 0.6276], ["O", 0.0057, 0.6783, 0.7411], ["O", 0.3281, 0.7286, 0.8811], ["O", 0.6597, 0.0011, 0.9162], ["O", 0.0493, 0.767, 0.8129], ["O", 0.3083, 0.164, 0.9654], ["Si", 0.0261, 0.4967, 0.6664], ["O", 0.1264, 0.9827, 0.7804], ["O", 0.4729, 0.8558, 0.837], ["Si", 0.0609, 0.7435, 0.7095], ["O", 0.5266, 0.5015, 0.9639], ["O", 0.8888, 0.3631, 0.6818], ["O", 0.3467, 0.3874, 0.6769], ["Si", 0.3356, 0.4113, 0.8374], ["O", 0.255, 0.1165, 0.7315], ["Nd", 0.8566, 0.7907, 0.7686], ["Si", 0.0616, 0.6769, 0.8401], ["O", 0.532, 0.9767, 0.6262], ["O", 0.9121, 0.5318, 0.8469], ["O", 0.3596, 0.9168, 0.6629], ["O", 0.3084, 0.8809, 0.7861], ["Si", 0.6705, 0.5026, 0.951], ["O", 0.7194, 0.2721, 0.8704], ["O", 0.5215, 0.9995, 0.9647], ["Si", 0.3511, 0.6982, 0.847], ["O", 0.5255, 0.5057, 0.6265], ["O", 0.2328, 0.8648, 0.7165], ["O", 0.1877, 0.6378, 0.8331], ["O", 0.9961, 0.834, 0.6941], ["O", 0.17, 0.4852, 0.6702], ["Si", 0.6636, 0.9984, 0.9502], ["O", 0.3377, 0.6981, 0.6267], ["O", 0.3686, 0.2295, 0.7812], ["O", 0.0161, 0.5239, 0.9647], ["Nd", 0.5784, 0.9219, 0.7901], ["O", 0.1367, 0.678, 0.9189], ["Si", 0.4351, 0.8306, 0.6487], ["O", 0.7344, 0.0767, 0.8326], ["Nd", 0.6855, 0.1835, 0.6633], ["O", 0.8262, 0.1709, 0.6289], ["O", 0.6706, 0.3587, 0.9649], ["O", 0.6628, 0.5067, 0.6758], ["Nd", 0.5651, 0.026, 0.8758], ["O", 0.5027, 0.7823, 0.6729], ["Si", 0.1627, 0.1572, 0.9507], ["Si", 0.1089, 0.3267, 0.7874], ["O", 0.0698, 0.4259, 0.7678], ["O", 0.2533, 0.3935, 0.8062], ["Nd", 0.512, 0.5974, 0.6963], ["O", 0.7439, 0.6986, 0.7219], ["O", 0.7867, 0.8472, 0.6742], ["O", 0.2563, 0.0628, 0.6785], ["O", 0.2683, 0.0174, 0.8321], ["Nd", 0.2432, 0.6876, 0.7549], ["Si", 0.2205, 0.1389, 0.764], ["Si", 0.2058, 0.9226, 0.804], ["O", 0.1629, 0.3028, 0.9642], ["Nd", 0.8014, 0.316, 0.822], ["O", 0.1599, 0.8664, 0.6276], ["Si", 0.1874, 0.3394, 0.6665], ["Si", 0.276, 0.9951, 0.649], ["O", 0.6422, 0.3365, 0.7963], ["O", 0.8069, 0.6718, 0.6289], ["O", 0.6647, 0.8567, 0.9647], ["O", 0.6919, 0.5014, 0.917], ["O", 0.3295, 0.966, 0.8962], ["O", 0.4769, 0.8788, 0.74]]}, "definitions": "The barrier for holes is the channel's valence edge less the insulator's, and that for electrons is the insulator's conduction edge less the channel's. By our own rule, the glass's valence edge passes over one filled level for every 20 anions, which in oxides usually puts it 0.2 to 0.7 eV under the highest, and with nitrogen can put it further. Its conduction edge passes over up to as many empty levels that are spread over fewer than ten atoms.", "run_times": ["r²SCAN and HSE06 on the channel's crystal in our DFT code (8 atoms): 8 s on 16 vCPUs (Intel Xeon).", "melt, quench and vibrations of the glass with PET-MAD, 6 runs (114 atoms): 889 to 2,690 s each on 4 vCPUs (AMD EPYC, Intel Xeon).", "r²SCAN relaxation of the glass in our DFT code, 6 runs (114 atoms): 213 to 522 s each on 16 vCPUs (AMD EPYC, Intel Xeon).", "levels of the glass in our DFT code, once with HSE06 and twice with dielectric-dependent PBE0, 6 runs (114 atoms): 243 to 444 s each on 16 vCPUs (AMD EPYC, Intel Xeon).", "melt and quench of the insulator on the channel with PET-MAD, 10 runs (277 atoms): 1,425 to 2,249 s each on 16 vCPUs (AMD EPYC).", "r²SCAN relaxation of the stack in our DFT code, 10 runs (373 atoms): 254 to 602 s each on 16 vCPUs (Intel Xeon)."]}